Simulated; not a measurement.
{"formula": "GdAl2", "space_group": "Fd-3m", "property": "relaxed structure and ground state", "method": {"name": "rVV10", "program": "VASP 6.6.1", "in_general": "The crystal is relaxed with density functional theory in VASP, a plane-wave PAW code, using rVV10, a nonlocal van der Waals functional, with spin. DFT starts from a learned potential's guess (PET-MAD or PET-OMat) where that lies near the starting structure, and from the starting structure too where the guess goes far. A few collinear magnetic orders are tried wherever a moment survives, and the relaxation keeps the starting symmetry unless such an order lowers it. All this is at 0 K, for perfectly ordered crystals, without zero-point energy, spin–orbit coupling or a Hubbard U. VASP gives the energies, forces and stresses, and our own optimiser moves the atoms and the cell, with the stress corrected for the finite cutoff."}, "structure": {"origin_choice": 2, "cell": {"a": 7.901}, "sites": [["Gd", "8a", 0.125, 0.125, 0.125], ["Al", "16d", 0.5, 0.5, 0.5]], "relaxed_in": "rVV10", "starting_structure": "a calculated one from the Materials Project", "before_relaxation": {"space_group": "Fd-3m", "origin_choice": 2, "cell": {"a": 7.884}, "sites": [["Gd", "8a", 0.125, 0.125, 0.125], ["Al", "16d", 0.5, 0.5, 0.5]]}}, "values": {"volume_Å3_per_atom": 20.55, "density_g_per_cm3": 5.69, "formation_energy_eV_per_atom": -0.526, "band_gap_eV": 0.0, "magnetic_order": "ferromagnetic", "net_spin_moment_μB_per_formula_unit": 7.37, "largest_atomic_spin_moment_μB": 7.15}, "notes_on_the_results": {"notes": ["Relaxed GdAl₂: space group Fd-3m, 6 atoms in the primitive cell, 20.55 Å³ per atom, 5.69 g/cm³", "Neighbours: Gd has 12 Al at 3.28 Å and 4 Gd at 3.42 Å. Al has 6 Al at 2.79 Å and 6 Gd at 3.28 Å [icosahedron].", "Formation energy: −0.526 eV per atom, from hcp Gd (space group P6_3/mmc, antiferromagnetic in rVV10, unlike the real metal) and fcc Al (space group Fm-3m).", "Magnetism: ferromagnetic, with a net moment of 7.37 μB per formula unit (μ₀M = 1.393 T). The moments within atomic spheres, whose radii are about 0.4 of each atom's shortest bond and so grow with it, are Gd 7.15 μB.", "This is the lowest state found from six collinear starts. On the structure relaxed from parallel spins, rougher runs with fewer k-points give the states these energies in meV per Gd, by the share of Gd–Gd pairs that are opposed: parallel, 0; 1/4 at 3.42 Å and 3/4 at 6.55 Å, +15.7; 1/4 at 3.42 Å and 7/12 at 6.55 Å, +18.3; half at 3.42 Å and half at 6.55 Å, +25; all at 3.42 Å and all at 6.55 Å, +29. With the full k-points, and relaxed only where that promised a gain, the best other state lies 17.6 meV per Gd higher. The list leaves out further states, from +38 up.", "Band gap (rVV10): none, so it is a metal. The density of states at the Fermi level, averaged over about 0.1 eV, is 0.57 per eV per atom. Its spin polarisation is 39%, in favour of the minority spin."]}, "run_times": {"this_calculation": ["VASP, rVV10 single point, 10 runs (spin-polarised): from 27 s (6 atoms, 4×4×4 k-mesh, light settings) to 3.2 min (12 atoms, 108 k-points, light settings) on 16 vCPUs, summing to 15 min.", "VASP, rVV10 single point (24 atoms, 64 k-points, spin-polarised, light settings): 6.8 min on 32 vCPUs (AMD EPYC).", "The learned potential PET-OMat, finite-difference Hessian to precondition DFT's relaxation (6 atoms): 6 s on 4 vCPUs (Intel Xeon).", "VASP, rVV10 relaxation (6 atoms, 6×6×6 k-mesh, spin-polarised, 3 steps): 2.4 min on 16 vCPUs (AMD EPYC).", "VASP, rVV10 single point with band energies (6 atoms, 8×8×8 k-mesh, bands at 45 k-points, spin-polarised): 65 s on 16 vCPUs (AMD EPYC).", "Together these used 8.6 vCPU-hours."]}}